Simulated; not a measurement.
{"fragment": "SiCl3OCH3", "formula": "SiCH3OCl3", "face": "TaSi₂(10-12)", "about": "Part of a network of reactions for the thermal atomic layer deposition of TaSi2 on itself. The slab was cut from the crystal at rev-vdW-DF2's lattice (a = 4.800, c = 6.586 Å), and is 7.6 Å thick, with its lowest 52% of atoms held and Si outermost. In rev-vdW-DF2 it had the lowest surface energy of 24 endings of 6 low-index faces that aren't polar, each in its smallest cell, at chemical potentials midway between those of the film's equilibria with its two neighbouring solids. In rev-vdW-DF2's tests of this slab with Cl, CO and an adatom, a finer k-mesh than the energies' moved an energy of adsorption by up to 0.009 eV (0.6%), a wider cell (where the site was the same) by 0.01 eV (0.7%), and more held layers by 0.06 eV (3.8%), where the percentages are of those energies' mean size.", "method": "Plane-wave PAW DFT. rev-vdW-DF2 made the structures and vibrations, from starts that learned potentials proposed, and r²SCAN+rVV10, optB88-vdW and RPBE are single points on those structures. optB88-vdW is close kin to rev-vdW-DF2, so their agreement shows little, and RPBE has no dispersion, so it binds large fragments too weakly. A star marks what is adsorbed. Each fragment is alone in its cell on a clean face, where a film that grows is crowded and rough. Energies are electronic, with no zero-point energy unless they say so. The slab is Ta27Si60, with its lowest 45 atoms held, in a cell of 1.53 nm² by 27.5 Å, with a dipole correction. Its k-mesh is 2×2 shifted for structures and 3×3 shifted for energies, which are extrapolated from a Gaussian smearing of 0.2 eV. Each energy had a search for lower electronic states. rev-vdW-DF2's also tested for a magnet, and the other methods have spin only where it found one. Free molecules and solids were relaxed in rev-vdW-DF2 too, in cells and meshes of their own, and each method has one cutoff for them and the slab. Atoms count as bonded within 1.22 times the sum of their covalent radii plus 0.1 Å, and hollows of different stacking aren't told apart. Wavenumbers are with the slab held still, so by the reduced mass the stretch of a bond to one of its atoms is too low, by up to about half where that atom is much the lighter.", "search": "The learned potential PET-MAD relaxed 112 starts, which were made by bringing the free molecule down onto the face, so a form that lies behind a barrier isn't among them. It then tried 96 changes to the lowest. Another learned potential relaxed 144 more starts. DFT relaxed 5 of the proposed structures.", "known_errors": ["Against 9 binding energies of H, O and small molecules on Ru, Rh and Ir, derived from measurements, the mean absolute error was 0.33 eV (29% of the mean size) in rev-vdW-DF2, 0.49 (43%) in r²SCAN+rVV10, 0.33 (29%) in optB88-vdW and 0.29 (25%) in RPBE. In rev-vdW-DF2, all of them were too strong. RPBE's error is mostly that of NH₃ and two alkanes, which it binds too weakly or not at all. In rev-vdW-DF2, 7 differences between them of over 0.2 eV (0.61 on average) were 25% off, and 100% had the right sign. So rev-vdW-DF2 missed our pass mark (0.2 eV and 25%, with differences under 50% off and 85% right in sign). Trends between faces are barely tested. No measured case had a halogen, a precursor or a large ligand, or was on Mo or a compound.", "A random 75 early fragments were searched again, about three times as hard and from another seed. In rev-vdW-DF2 that found a state over 0.1 eV lower (3% of a mean formation energy) in 6 of them, by at most 0.8 eV. The larger ones among them had had about 50 to 65 starts on PET-MAD, where later ones have 112."], "adsorption_energy_eV": {"reaction": "SiCl3OCH3(g) → SiCl3OCH3*", "rev-vdW-DF2": -0.52, "r²SCAN+rVV10": -0.52, "optB88-vdW": -0.64, "RPBE": 0.26, "range": "0.90 eV, 186% of their mean size (0.12 eV without RPBE)", "signs": "differ, but only by RPBE's"}, "formation_energy_eV": {"reaction": "CH4(g) + H2O(g) + SiH4(g) + 3 HCl(g) → SiCl3OCH3* + 5 H2(g)", "rev-vdW-DF2": -2.72, "r²SCAN+rVV10": -2.81, "optB88-vdW": -2.99, "RPBE": -1.3, "range": "1.69 eV, 69% of their mean size (0.27 eV without RPBE)", "signs": "agree"}, "desorption": {"about": "Whole, by detailed balance with an ideal gas, assuming that every collision sticks with no barrier, on 15 sites a nm². It may react sooner. The adsorbate's atoms vibrate harmonically on a rigid slab, with imaginary modes and those under 50 cm⁻¹ raised to that, which understates the entropy of what is loosely bound.", "°C": [200, 300, 400], "rev-vdW-DF2_zero_point_change_on_adsorbing_eV": 0.02, "free_energy_of_adsorption_at_10_Pa_eV": {"rev-vdW-DF2": [0.78, 1.03, 1.29], "r²SCAN+rVV10": [0.77, 1.03, 1.28], "optB88-vdW": [0.65, 0.91, 1.16]}, "log10_rate_constant_per_s": {"rev-vdW-DF2": [12.1, 12.9, 13.4], "r²SCAN+rVV10": [12.0, 12.8, 13.3], "optB88-vdW": [10.8, 11.8, 12.4], "range": [1.3, 1.1, 1.0]}, "unbound_at_this_structure_or_too_weakly_bound_for_a_rate_in": ["RPBE"]}, "in_rev-vdW-DF2": {"bonded": "no bond to the slab", "bonds_to_the_slab_Å": "none, and the nearest contact is 3.05 Å", "own_bonds_Å": {"C1–H2": 1.1, "C1–H3": 1.1, "C1–H4": 1.1, "C1–O5": 1.44, "O5–Si6": 1.63, "Si6–Cl7": 2.05, "Si6–Cl8": 2.03, "Si6–Cl9": 2.04}, "bader_charge_e": -0.05, "bader_charges_e": {"C1": 0.46, "H2": 0.03, "H3": 0.03, "H4": 0.03, "O5": -1.36, "Si6": 2.97, "Cl7": -0.74, "Cl8": -0.74, "Cl9": -0.73}, "work_function_eV": {"clean": 4.94, "with_it": 4.82}, "largest_move_of_a_slab_atom_Å": 0.03, "wavenumbers_cm-1": "9 17 25 32 39 46 94 101 136 162 169 215 276 316 429 575 601 773 1054 1137 1158 1427 1438 1439 2933 3007 3028", "poses_and_their_eV_above_it_on_the_structures_mesh": [["no bond to the slab", 0.0], ["no bond to the slab", 0.02]], "structure_Å": "C1 0.00 0.00 2.83; H2 0.42 0.77 2.16; H3 0.29 0.21 3.87; H4 0.38 -0.99 2.52; O5 -1.43 0.06 2.68; Si6 -2.47 -0.93 3.45; Cl7 -2.21 -2.86 2.82; Cl8 -4.34 -0.30 2.98; Cl9 -2.17 -0.86 5.47"}, "run_times": ["a search for a fragment's poses with the learned potential PET-MAD (96 atoms): 584 s on 16 vCPUs (AMD EPYC).", "relaxations with a learned potential, and not DFT (96 atoms): 21 s on one shared H100.", "rev-vdW-DF2 relaxation of a slab, 6 runs (87 to 96 atoms): 36 to 1,195 s each on 16 vCPUs (AMD EPYC, Intel Xeon).", "rev-vdW-DF2 single point on a slab, with a search for lower electronic states, 3 runs (87 to 96 atoms): 43 to 578 s each on 16 vCPUs (AMD EPYC).", "r²SCAN+rVV10 single point on a slab, with a search for lower electronic states, 2 runs (87 to 96 atoms): 234 to 309 s each on 16 vCPUs (AMD EPYC).", "optB88-vdW single point on a slab, with a search for lower electronic states, 2 runs (87 to 96 atoms): 94 to 106 s each on 16 vCPUs (AMD EPYC).", "RPBE single point on a slab, with a search for lower electronic states, 2 runs (87 to 96 atoms): 63 to 67 s each on 16 vCPUs (AMD EPYC).", "rev-vdW-DF2 force constants of an adsorbate by finite differences in the DFT code, 2 runs (96 atoms): 841 to 904 s each on 16 vCPUs (AMD EPYC, Intel Xeon)."]}